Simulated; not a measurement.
{"formula": "Ba4In6O13", "space_group": "Iba2", "property": "surface energy and band edges", "of": {"face": "(0 1 0)", "termination": "InO, with O at 0.14 Å beneath it as cut"}, "method": {"name": "r²SCAN on a slab, with HSE06 for the band edges that are marked so", "program": "dft", "known_error": "In our tests on ten faces, ionisation energies were on average 0.4 eV off in HSE06 and 0.8 in r²SCAN, and up to 1.1 and 1.7 too low (MgO), and seven faces' affinities 0.3 and 0.4 eV off on average, and up to 0.9 and 1.2; the surface energy is untested."}, "notes": ["Those differ slightly, which adds to the error of any difference between the runs, and can by itself fail a check.", "The cut parts a slightly buckled plane of atoms, and a face that ends in the whole plane can have very different values.", "The cut breaks 23.1 Ba–O (2.80 to 2.93 Å) and 11.6 In–O (2.09 to 2.27 Å) bonds per nm², for the two new faces together.", "The slab is bare and stoichiometric. A learned potential (PET-OMat) chose its cut and starting positions, from which r²SCAN relaxed it, with its middle held. A reconstruction may have been missed.", "The remaining notes are on the crystal's structure and ground state.", "The gap of an oxide of Zn, Cd, In or tetravalent Sn in r²SCAN is often half the real one."], "caution": "Some of these results are doubtful; see the notes after them.", "structure": {"cell": {"a": 11.88, "b": 21.009, "c": 5.822}, "sites": [["Ba", "8c", 0.1234, 0.3362, 0], ["Ba", "8c", 0.1313, 0.1559, 0.007], ["In", "8c", 0.1061, 0.4523, 0.5023], ["In", "8c", 0.124, 0.2471, 0.5014], ["In", "8c", 0.1284, 0.0368, 0.5635], ["O", "4a", 0, 0, 0.2895], ["O", "8c", 0.0035, 0.2404, 0.7581], ["O", "8c", 0.0774, 0.4545, 0.8696], ["O", "8c", 0.117, 0.3547, 0.4813], ["O", "8c", 0.1322, 0.1319, 0.4981], ["O", "8c", 0.2195, 0.0351, 0.8968], ["O", "8c", 0.2492, 0.2472, 0.2497]], "relaxed_in": "r²SCAN", "starting_structure": "a calculated one from the Materials Project", "slab": {"atoms": 92, "thickness_A": 21.0, "surface_cell": {"a": 5.82, "b": 11.88, "gamma": 90.0}}}, "values": {"surface_energy_J_per_m2": 1.11, "ionisation_energy_eV": 5.35, "electron_affinity_eV": 4.47, "ionisation_energy_hse06_eV": 5.93, "electron_affinity_hse06_eV": 4.28, "gap_at_face_eV": 0.88, "tensile_surface_stress_averaged_over_directions_N_per_m": 0.8, "outer_atoms_move_out_from_slab_middle_A": {"O": -0.08, "In": -0.22}}, "ground_state": {"method": "r²SCAN", "program": "dft", "energy_above_hull_meV_per_atom": 32, "magnetic_order": "none"}, "notes_on_the_results": {"notes": ["The surface stress isn't converged with thickness: a thinner slab gives 0.2 N/m."]}, "run_times": {"this_property": ["The learned potential PET-OMat, first guess at the structure, which DFT may not use (46 atoms): 11 s on 4 vCPUs (AMD EPYC).", "The learned potential PET-OMat, screening and relaxations of candidate slabs, 4 runs: from 3.3 min (at most 128 atoms, 1 face) to 12 min (at most 200 atoms, 8 faces) on 16 vCPUs (AMD EPYC), summing to 27 min.", "r²SCAN relaxation in a fixed cell, 8 runs (8 k-points, cell with vacuum): from 38 s (46 atoms, 5 steps) to 6.5 min (138 atoms, 9 steps) on 16 vCPUs (AMD EPYC), summing to 26 min.", "r²SCAN single point, 14 runs: from 28 s (46 atoms, 15 k-points, cell with vacuum) to 3.0 min (138 atoms, 10 k-points, cell with vacuum) on 16 vCPUs (AMD EPYC), summing to 20 min.", "r²SCAN single point (46 atoms, 6 k-points, cell with vacuum): 40 s on 4 vCPUs (AMD EPYC).", "r²SCAN single point with band energies, 6 runs: from 23 s (46 atoms, 45 k-points, bands at 1 k-point) to 6.5 min (138 atoms, 10 k-points, bands at 14 k-points, cell with vacuum) on 16 vCPUs (AMD EPYC), summing to 22 min.", "HSE06 single point (46 atoms, 16 k-points): 49 s on 32 vCPUs (AMD EPYC).", "HSE06 single point, 2 runs (92 atoms, 3 k-points, cell with vacuum): 29 to 32 min each on 32 vCPUs (AMD EPYC).", "HSE06 single point, 2 runs (cell with vacuum): 16 min (46 atoms, 6 k-points) and 88 min (92 atoms, 3 k-points) on 16 vCPUs (AMD EPYC).", "Together these used 86 vCPU-hours.", "These runs were for 4 cuts of its faces together."]}}